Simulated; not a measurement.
{"formula": "La5InAl4", "space_group": "P4/mmm", "property": "orbital make-up of the electronic states", "method": {"name": "r²SCAN, with Löwdin's projections of the states", "program": "our DFT code", "known_error": "In our tests on 61 crystals, our DFT code and VASP agreed within 0.05 eV on a centre and 1 point on a share nine times in ten, but another choice of orbitals often changes a share by 10 to 60% of itself, and typically moves a centre by 0.1 eV, or by 0.3 for an early metal's d and 0.7 for a metal's p."}, "notes": ["Our DFT code projects the states on free atoms' orbitals, made orthogonal by Löwdin's method, and our own script averages over energy, so counts and shares are approximate.", "A shell's centre is the mean energy of the middle 80% of its filled states, over all its element's atoms, and its marks are the means around their 10% and 90% points. Its count includes its share of the bonds, so a formally empty shell has one too.", "Energies are from the Fermi level, and states are counted down to −12 eV, or −17 for La 5d, In 5s, In 5p and Al 3p. A shell may have gaps between its marks, so its centre is a mean and needn't be a level. Weight in a distant band can pull a mark far out, and the centre too.", "Densities of states are of both spins, and are converged to about 5%, except beside narrow peaks and in dips. Those at the Fermi level are averaged over about 0.1 eV, so beside a steep edge they take in its tail.", "The rest of the states lies in shells that aren't named, such as most elements' outer s, or in no orbital, as between the atoms. Most metals' empty p shells aren't projected on, so their neighbours' counts and shares take in part of that weight.", "The d shell of La is wide enough to take in part of the neighbours' states, so its weight in the filled states and at the Fermi level can be too high.", "The f shell of La is empty in the free atom, so its count is mixed in from other states, and its weight in the filled states and at the Fermi level depends much on the projection.", "These states are calculated without spin–orbit coupling, which would split In 5p."], "values": {"filled_shells": {"La 5d": {"electrons_per_atom": 2.3, "centre_eV": -1.86, "lower_mark_eV": -4.9, "upper_mark_eV": -0.4}, "La 4f": {"electrons_per_atom": 0.1, "centre_eV": -1.01, "lower_mark_eV": -3.1, "upper_mark_eV": -0.2}, "In 5s": {"electrons_per_atom": 1.2, "centre_eV": -5.33, "lower_mark_eV": -6.3, "upper_mark_eV": -3.4}, "In 5p": {"electrons_per_atom": 1.9, "centre_eV": -1.45, "lower_mark_eV": -3.7, "upper_mark_eV": -0.4}, "Al 3p": {"electrons_per_atom": 1.9, "centre_eV": -1.5, "lower_mark_eV": -3.4, "upper_mark_eV": -0.5}}, "states_at_the_fermi_level_per_eV_per_atom": 0.3, "mean_states_per_eV_per_atom_in_ranges_from_the_fermi_level": {"−1.5 to 0 eV": 0.75, "−0.3 to 0 eV": 0.47, "0 to 0.3 eV": 0.26, "0 to 1.5 eV": 1.11}, "shares_at_the_fermi_level_percent": {"La 5d": 59, "Al 3p": 18, "La 4f": 8, "In 5p": 7, "In 5s": 1, "the rest": 8}, "states_at_the_fermi_level_per_eV_per_atom_of_its_element": {"La 5d": 0.35, "La 4f": 0.048, "In 5s": 0.032, "In 5p": 0.2, "Al 3p": 0.13}}, "structure": {"cell": {"a": 3.83, "c": 19.355}, "sites": [["La", "1a", 0, 0, 0], ["La", "2g", 0, 0, 0.1954], ["La", "2g", 0, 0, 0.3925], ["In", "1d", 0.5, 0.5, 0.5], ["Al", "2h", 0.5, 0.5, 0.0976], ["Al", "2h", 0.5, 0.5, 0.2939]], "relaxed_in": "r²SCAN", "starting_structure": "a calculated one from the Alexandria database"}, "ground_state": {"method": "r²SCAN", "program": "our DFT code", "energy_above_hull_meV_per_atom": 73, "magnetic_order": "none"}, "notes_on_the_results": {"notes": ["Within 1.5 eV of the Fermi level the density of states, per eV and atom and averaged over about 0.1 eV, is highest (2.05) at +0.85 eV. Within 1.5 eV of the Fermi level it is lowest (0.26) at +0.10 eV."]}, "run_times": {"this_property": ["Our DFT code, r²SCAN single point with density of states (10 atoms, 243 k-points, 1,156-point k-mesh for the density of states): 19 s on 16 vCPUs (AMD EPYC)."]}}